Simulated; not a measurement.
{"reaction": "SbCl3(NH3) → SbCl3 + NH3", "what": "Loss of NH3 from amminetrichloroantimony as a neutral molecule, in the gas", "ligands": {"NH3": "ammine"}, "about": "Each species is calculated as one uncharged molecule in vacuum, in its lowest form found, whatever its form in a real solid, liquid or vapour. Molecules are chosen to fill series, and some have never been made.", "series": ["Loss of NH3 from MCl3(NH3) as a neutral molecule, in the gas", "Loss of L from SbCl3L as a neutral molecule, in the gas"], "method": {"program": "Our DFT code, in Gaussian basis sets, with all electrons and scalar relativity (X2C).", "structures": "Shapes, conformers and spins were searched with the learned potential OrbMol-v2. The lowest few of each spin were then relaxed in PBE0-D3(BJ), which also gave the harmonic vibrations. That used x2c-TZVPPall on C and H, and the energies' basis on other atoms.", "energies": "Single points on those structures, each with a search for lower electronic states, in x2c-TZVPPall (quadruple zeta from K on) with added diffuse functions, and with no counterpoise correction. Open shells are unrestricted, and so is a singlet where that lowers it. Each species has the spin that is lowest in ωB97M-V, which is the main method. ωB97M(2) is a double hybrid.", "CCSD(T)": "On restricted Hartree–Fock orbitals, in x2c-TZVPPall, plus MP2's change on going to x2c-QZVPPall with added diffuse functions. Hf to Hg instead have cc-pwCVTZ-PP and cc-pwCVQZ-PP, with core potentials. The valence is correlated, with any shells just under it, and the rest is frozen. It isn't extrapolated to a complete basis.", "ωB97M-V in PySCF": "A repeat in a second code, PySCF, on the same structures, in def2-TZVPPD, which has core potentials beyond Kr and otherwise no relativity.", "thermal_terms": "An ideal gas at 1 bar, of rigid rotors with PBE0-D3(BJ)'s unscaled harmonic vibrations. The entropy of modes under about 100 cm⁻¹ is damped by Grimme's formula. Only one conformer counts, so entropies and free energies of floppy molecules are rough. All the methods share these terms, and the spin–orbit shift.", "charges_and_bond_orders": "Intrinsic charges and spin populations come from our DFT code's own form of intrinsic atomic orbitals, and bond orders are Wiberg–Mayer indices in similar orbitals.", "spin_orbit_coupling": "Its shift is that of self-consistent two-component PBE0, in a triple-zeta basis with spin–orbit core potentials on heavy atoms. A light degenerate radical has its first-order lowering instead, and a free F, Cl or Br atom has its hydride's shift plus that lowering (an atom's from our DFT code's built-in PBE atom)."}, "check_against_measurements": "This reaction counts as unchecked, as the check had too few cases like it. On 25 measured binding enthalpies of neutral ligands (mostly CO on transition metals, and amines and ethers on group 13), ωB97M-V is off by a mean of 13 kJ/mol (12%), and misses the marks that were set beforehand.", "check_of_the_search": "Of 139 random reactions that were searched again, with 2.5 times the effort and other random starts, 0 of 263 species and 2 of 32 saddles came out over 4 kJ/mol lower. The largest fall in a barrier was 41 kJ/mol (13%). The reaction enthalpies moved by a mean of 0.1 kJ/mol (0.04%). That leaves out 1 whose repeat hadn't ended.", "products_less_reactants": {"enthalpy_at_298_K_kJ_per_mol": {"ωB97M-V": 40.2, "PBE0-D3(BJ)": 42.5, "r²SCAN-D4": 42.0, "ωB97M(2)": 38.5, "CCSD(T)": 36.8, "ωB97M-V in PySCF": 41.0}, "agreement": "The 6 values agree on its sign. They span 6 kJ/mol, or 14% of ωB97M-V's.", "its_parts_kJ_per_mol": {"ωB97M-V electronic energy": 47.5, "spin–orbit shift": -0.2, "PBE0-D3(BJ) zero-point energy": -8.0, "heating to 298 K": 0.9}, "PBE0-D3(BJ)_entropy_at_298_K_J_per_mol_K": 121, "ωB97M-V_Gibbs_energy_at_1_bar_kJ_per_mol": {"298 K": 4, "500 K": -22, "700 K": -47}, "D3(BJ)_dispersion's_part_of_PBE0's_value_kJ_per_mol": 8.9}, "the_broken_bond_in_PBE0-D3(BJ)": {"ligand": "NH3", "distances_Å": {"Sb–N": 2.669}, "bond_order": 0.2, "relaxed_force_constant_N_per_m": 27, "ligand's_intrinsic_charge_e": 0.13, "ligand's_Bader_charge_e": 0.08, "electronic_energy_to_part_the_unrelaxed_fragments_kJ_per_mol": 55, "their_relaxation_afterwards_kJ_per_mol": {"the rest": -5, "the ligand": 0}}, "ceilings_on_the_rate": {"method": "A rough ceiling, as no path was searched: the equilibrium constant, times the rate at which the two products would rejoin if every collision of hard spheres 5 Å across did so, and at most kT/h. A barrier to rejoining, a change of spin or the need to line up makes the real rate lower, perhaps by powers of ten. It's the forward rate alone, in the high-pressure limit, so a small molecule at a reactor's pressure can be far slower, and a surface far faster. The rates aren't checked against measurements, and an error of 10 kJ/mol changes one 8-fold at 300 °C. The methods share their entropies, whose error can be tenfold too, and isn't in the spread.", "200 °C": {"log10_of_the_rate_per_s": {"ωB97M-V": 12.0, "PBE0-D3(BJ)": 11.8, "r²SCAN-D4": 11.8, "ωB97M(2)": 12.2, "CCSD(T)": 12.4}, "spread_across_methods_in_powers_of_ten": 0.6, "in_ωB97M-V": {"set_by": "the products' parting", "ΔH_kJ_per_mol": 38, "log10_of_the_prefactor_of_exp(−ΔH/RT)_per_s": 16.2}}, "300 °C": {"log10_of_the_rate_per_s": {"ωB97M-V": 12.8, "PBE0-D3(BJ)": 12.6, "r²SCAN-D4": 12.6, "ωB97M(2)": 12.9, "CCSD(T)": 13.1}, "spread_across_methods_in_powers_of_ten": 0.5, "at the cap that kT/h sets": ["CCSD(T)"], "in_ωB97M-V": {"set_by": "the products' parting", "ΔH_kJ_per_mol": 37, "log10_of_the_prefactor_of_exp(−ΔH/RT)_per_s": 16.1}}, "400 °C": {"log10_of_the_rate_per_s": {"ωB97M-V": 13.1, "PBE0-D3(BJ)": 13.1, "r²SCAN-D4": 13.1, "ωB97M(2)": 13.1, "CCSD(T)": 13.1}, "spread_across_methods_in_powers_of_ten": 0.0, "at the cap that kT/h sets": ["ωB97M-V", "r²SCAN-D4", "ωB97M(2)", "CCSD(T)"]}}, "species": [{"species": "SbCl3(NH3)", "name": "amminetrichloroantimony", "formula": "H3Cl3NSb", "spin": "singlet", "starts_relaxed": {"by the learned potential": 32, "by DFT, until clearly higher": 6}, "in_PBE0-D3(BJ)": {"bonds_to_the_centre": [{"ligand": "Cl", "count": 1, "distances_Å": {"Sb–Cl": 2.383}, "bond_order": 0.77, "relaxed_force_constant_N_per_m": 176, "ligand's_intrinsic_charge_e": -0.43}, {"ligand": "Cl", "count": 2, "distances_Å": {"Sb–Cl": 2.356}, "bond_order": 0.82, "relaxed_force_constant_N_per_m": 193, "ligand's_intrinsic_charge_e": -0.39}, {"ligand": "NH3", "count": 1, "distances_Å": {"Sb–N": 2.669}, "bond_order": 0.2, "relaxed_force_constant_N_per_m": 27, "ligand's_intrinsic_charge_e": 0.13}], "angles_degrees": {"Cl–Sb–Cl": [94, 99], "Cl–Sb–N": [78, 166]}, "centre's_charge_e": {"intrinsic": 1.08, "Bader": 1.64}, "dipole_moment_D": 6.02, "highest_filled_level_eV": -7.82, "orbital_gap_eV": 6.21, "zero_point_energy_kJ_per_mol": 107.5, "entropy_at_298_K_J_per_mol_K": 409, "strongest_harmonic_infrared_bands_[cm⁻¹,km/mol]": [[328, 110], [344, 66], [452, 58], [1123, 147], [1645, 48]], "atoms_Å": "Sb 0.000 0.000 0.000; Cl -1.514 -1.813 -0.319; Cl -1.497 1.594 -0.875; Cl -0.527 0.227 2.285; N 1.195 2.302 0.631; H 1.953 2.219 1.296; H 1.516 2.848 -0.159; H 0.444 2.814 1.078"}}, {"species": "SbCl3", "name": "antimony trichloride", "formula": "Cl3Sb", "spin": "singlet", "starts_relaxed": {"by the learned potential": 16, "by DFT, until clearly higher": 3}, "in_PBE0-D3(BJ)": {"bonds_to_the_centre": [{"ligand": "Cl", "count": 3, "distances_Å": {"Sb–Cl": 2.334}, "bond_order": 0.87, "relaxed_force_constant_N_per_m": 217, "ligand's_intrinsic_charge_e": -0.36}], "angles_degrees": {"Cl–Sb–Cl": [97]}, "centre's_charge_e": {"intrinsic": 1.07, "Bader": 1.61}, "dipole_moment_D": 2.52, "highest_filled_level_eV": -8.58, "orbital_gap_eV": 6.59, "zero_point_energy_kJ_per_mol": 8.9, "entropy_at_298_K_J_per_mol_K": 338, "strongest_harmonic_infrared_bands_[cm⁻¹,km/mol]": [[120, 2], [149, 4], [361, 160], [384, 23]], "atoms_Å": "Sb 0.000 0.000 0.000; Cl -1.268 1.504 1.255; Cl 0.190 1.301 -1.928; Cl 2.081 0.519 0.920"}}, {"species": "NH3", "name": "ammonia", "formula": "H3N", "smiles": "N", "spin": "singlet"}], "run_times": ["search over shapes, conformers and spins, with the learned potential OrbMol-v2, 3 runs (4 to 8 atoms): 11 to 37 s each on 4 vCPUs (AMD EPYC, Intel Xeon).", "PBE0-D3(BJ) relaxations and vibrations, in our DFT code, 3 runs (4 to 8 atoms): 7 to 524 s each on 4 vCPUs (AMD EPYC).", "single points in four functionals, with PBE0's charges and bond orders, in our DFT code, 3 runs (4 to 8 atoms): 15 to 103 s each on 4 vCPUs (AMD EPYC).", "PBE0 single points without and with spin–orbit coupling, in our DFT code, 3 runs (4 to 8 atoms): 3 to 12 s each on 4 vCPUs (AMD EPYC).", "CCSD(T) in a triple-zeta basis, and MP2 in a quadruple-zeta one, in our DFT code (8 atoms): 34 s on 16 vCPUs (AMD EPYC).", "CCSD(T) in a triple-zeta basis, and MP2 in a quadruple-zeta one, in our DFT code (4 atoms): 18 s on 8 vCPUs (AMD EPYC).", "CCSD(T) in a triple-zeta basis, and MP2 in a quadruple-zeta one, in our DFT code (4 atoms): 3 s on 4 vCPUs (AMD EPYC).", "PBE0-D3(BJ) single points of the two unrelaxed fragments, in our DFT code (4 atoms): 9 s on 4 vCPUs (AMD EPYC)."]}